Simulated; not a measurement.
{"formula": "Mn(H2PO4)2·2H2O", "space_group": "P2_1/c", "property": "one free layer's structure and bands, and the energy to peel it off the crystal", "method": {"name": "r²SCAN+U+rVV10 (U = 1.7 eV on Mn), with HSE06 for the gap that is marked so", "program": "dft", "known_error": "Layers with moments or a Hubbard U are all but untested against measurement, and in our tests of r²SCAN+rVV10 on others its exfoliation energies lay within the wide scatter of measurements for three crystals and 35% under the one measurement for a fourth, the gaps of 11 monolayers were on average a fifth narrower than tunnelling spectra give on a substrate (which itself narrows them), and the ionisation energies of three dichalcogenides were within 0.15 eV of the usual values on a substrate, so that with the narrow gaps their affinities came out 0.4 to 0.6 eV too large, while wide-gap BN's ionisation energy was 1.5 eV too small. Those tests were all without HSE06."}, "notes": ["Energies are for each Å² that the layer has in the crystal.", "The layers touch through hydrogen atoms and may be held by hydrogen bonds, which hold none of the crystals in our tests.", "X lies along the layer's a, and Y along its b.", "The layer's gap and levels depend on the Hubbard U, and on the program: in our tests on three such layers, two programs' gaps differed by 0.03 to 0.5 eV.", "The layer's values leave out spin–orbit coupling.", "The free layer keeps the order of spins that it has within the crystal, and no other was tried.", "The shortest contact between the crystal's layers is H–O.", "The layer was relaxed with about 14 Å of vacuum between its images, keeping its symmetry, and wasn't tested for distortions or unstable vibrations. Its cell is converged to about 0.3% by its stress, with any steps made between relaxations in fixed cells.", "The space group and the ground state are the bulk crystal's, as are the sizes of the errors in the later notes, though their warnings about the method hold for the layer too.", "The remaining notes are on the crystal's structure and ground state.", "In our tests on oxides of divalent Mn or Ni, the gap in r²SCAN with a U was mostly too narrow, by up to 1.8 eV.", "r²SCAN+U+rVV10 can choose the wrong magnetic order, or give one to a crystal that really has none."], "caution": "Some of these results are doubtful; see the notes after them.", "values": {"exfoliation_energy_meV_per_Å2": 33.6, "exfoliation_energy_meV_per_atom": 71, "exfoliation_energy_without_relaxing_the_layer_meV_per_Å2": 62.9, "layer_band_gap_eV": 4.19, "layer_gap_is_direct": null, "layer_least_direct_gap_eV": 4.21, "layer_least_direct_gap_at": "Γ", "layer_band_gap_hse06_eV": 4.97, "layer_ionisation_energy_eV": 5.37, "layer_electron_affinity_eV": 1.17, "layer_magnetic_order": "antiferromagnetic", "layer_thickness_between_outermost_nuclei_Å": 5.2, "layer_strain_when_freed_percent": {"least": -4.7, "greatest": -4.1}, "layer_spacing_in_the_crystal_Å": 4.34, "shortest_contact_between_layers_Å": 1.63}, "structure": {"free_layer": {"layer_group_in_its_standard_setting": "p2_1/b11", "cell": {"a": 8.314, "b": 9.707, "gamma": 90.0}, "columns": ["element", "x", "y", "height_Å", "moment_within_its_sphere_μB"], "atoms": [["Mn", 0.0, 0.5, 0.0, 4.23], ["Mn", 0.5, 0.0, 0.0, -4.23], ["H", 0.4944, 0.0537, -2.601, 0.0], ["H", 0.9944, 0.4463, -2.601, 0.0], ["H", 0.3163, 0.0334, -2.175, 0.0], ["H", 0.8163, 0.4666, -2.175, 0.0], ["H", 0.0677, 0.0036, -1.214, 0.0], ["H", 0.5677, 0.4964, -1.214, 0.0], ["H", 0.0759, 0.7744, -0.783, 0.0], ["H", 0.5759, 0.7256, -0.783, 0.0], ["H", 0.4241, 0.2744, 0.783, 0.0], ["H", 0.9241, 0.2256, 0.783, 0.0], ["H", 0.4323, 0.5036, 1.214, 0.0], ["H", 0.9323, 0.9964, 1.214, 0.0], ["H", 0.1837, 0.5334, 2.175, 0.0], ["H", 0.6837, 0.9666, 2.175, 0.0], ["H", 0.0056, 0.5537, 2.601, 0.0], ["H", 0.5056, 0.9463, 2.601, 0.0], ["P", 0.1544, 0.1875, -0.152, 0.0], ["P", 0.6544, 0.3125, -0.152, 0.0], ["P", 0.3456, 0.6875, 0.152, 0.0], ["P", 0.8456, 0.8125, 0.152, 0.0], ["O", 0.4227, 0.9914, -2.145, -0.01], ["O", 0.9227, 0.5086, -2.145, 0.01], ["O", 0.1238, 0.0911, -1.418, 0.0], ["O", 0.6238, 0.4089, -1.418, 0.0], ["O", 0.4886, 0.6529, -0.848, 0.0], ["O", 0.9886, 0.8471, -0.848, 0.0], ["O", 0.1465, 0.3341, -0.602, 0.02], ["O", 0.6465, 0.1659, -0.602, -0.02], ["O", 0.1886, 0.647, -0.503, 0.02], ["O", 0.6886, 0.853, -0.503, -0.02], ["O", 0.3114, 0.147, 0.503, -0.02], ["O", 0.8114, 0.353, 0.503, 0.02], ["O", 0.3535, 0.8341, 0.602, -0.02], ["O", 0.8535, 0.6659, 0.602, 0.02], ["O", 0.0114, 0.1529, 0.848, 0.0], ["O", 0.5114, 0.3471, 0.848, 0.0], ["O", 0.3762, 0.5911, 1.418, 0.0], ["O", 0.8762, 0.909, 1.418, 0.0], ["O", 0.0773, 0.4914, 2.145, 0.01], ["O", 0.5773, 0.0086, 2.145, -0.01]], "relaxed_in": "r²SCAN+U+rVV10 (U = 1.7 eV on Mn)"}, "bulk_crystal": {"cell": {"a": 5.261, "b": 10.183, "c": 8.67, "beta": 124.43}, "sites": [["Mn", "2a", 0, 0, 0], ["H", "4e", 0.1205, 0.2235, 0.5096], ["H", "4e", 0.4485, 0.609, 0.0945], ["H", "4e", 0.3962, 0.0458, 0.7194], ["H", "4e", 0.3849, 0.5772, 0.3223], ["P", "4e", 0.0959, 0.7157, 0.8383], ["O", "4e", 0.0232, 0.169, 0.8571], ["O", "4e", 0.1394, 0.17, 0.614], ["O", "4e", 0.1371, 0.6368, 0.3637], ["O", "4e", 0.4076, 0.6424, 0.9741], ["O", "4e", 0.4917, 0.0363, 0.2198]], "relaxed_in": "r²SCAN+U+rVV10 (U = 1.7 eV on Mn)", "starting_structure": "a measured one from the Crystallography Open Database"}}, "ground_state": {"method": "r²SCAN+U+rVV10", "program": "dft", "energy_above_hull_meV_per_atom": 0, "magnetic_order": "antiferromagnetic"}, "notes_on_the_results": {"notes": ["The layer changes its shape when it's freed, with atoms moving by up to 1.3 Å.", "The layer's gap comes out indirect, with its valence top at X and its conduction bottom at Γ, but by under 0.1 eV, too little for the method to settle.", "In HSE06, by the DFT code, at the same positions and without spin–orbit coupling, the layer's gap is 4.97 eV. The crystal's gap in HSE06 is 5.78 eV.", "The lowest empty level lies so near the vacuum's that it may be a diffuse state, which spreads out from the layer's faces. Its depth, and so the gap and the affinity, can depend much on the functional.", "Another pattern of opposed spins may be lower in the crystal."]}, "run_times": {"this_property": ["r²SCAN+U+rVV10 single point, 17 runs (42 atoms, spin-polarised): from 21 s to 36 s (both of those: 63 k-points) on 16 vCPUs (AMD EPYC), summing to 7.5 min.", "r²SCAN+U+rVV10 relaxation in a fixed cell, 9 runs (42 atoms, spin-polarised): from 28 s (9 k-points, cell with vacuum, 6 steps) to 2.3 min (63 k-points, 15 steps) on 16 vCPUs (AMD EPYC), summing to 11 min.", "r²SCAN+U+rVV10 single point with band energies, 2 runs (42 atoms, 9 k-points, spin-polarised, cell with vacuum): 82 s (bands at 49 k-points) and 1.9 min (bands at 61 k-points) on 16 vCPUs (AMD EPYC).", "HSE06 single point (42 atoms, 4 k-points, spin-polarised, cell with vacuum): 43 s on 32 vCPUs (AMD EPYC).", "HSE06 single point with band energies (42 atoms, 12 k-points, bands at 2 k-points, spin-polarised): 81 s on 16 vCPUs (AMD EPYC).", "Together these used 6.6 vCPU-hours."]}}